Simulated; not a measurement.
{"formula": "YInGa2", "space_group": "P4/mmm", "property": "Bader charges", "method": {"name": "r²SCAN, with Bader's analysis of the density", "program": "our DFT code", "known_error": "In our tests on over 100 crystals, our DFT code's and VASP's mean charges of an element differed by 0.01 e in the median, and by about 0.3 e at most, in perchlorates, where our DFT code's match a calculation with all the electrons."}, "notes": ["A Bader charge is not an oxidation state: in a salt it's usually smaller, and in an alloy it also counts how the atoms share the space.", "Our own script averages the atoms' charges, and gives any maximum of the density on a bond between two like atoms of a non-metal or metalloid to those atoms.", "Electrons between the atoms, as in an electride, count as an atom's unless the density has a maximum there."], "structure": {"cell": {"a": 4.453, "c": 4.233}, "sites": [["Y", "1a", 0, 0, 0], ["In", "1c", 0.5, 0.5, 0], ["Ga", "2e", 0, 0.5, 0.5]], "relaxed_in": "r²SCAN", "starting_structure": "a calculated one from the Alexandria database"}, "values": {"mean_charges_e": {"Y": 1.48, "In": -0.3, "Ga": -0.59}, "mean_basin_volumes_Å3": {"Y": 15.9, "In": 23.8, "Ga": 22.1}}, "ground_state": {"method": "r²SCAN", "program": "our DFT code", "energy_above_hull_meV_per_atom": 69, "magnetic_order": "none"}, "run_times": {"this_property": ["Our DFT code, r²SCAN single point with Bader charges (4 atoms, 2,592 k-points): 20 s on 4 vCPUs (AMD EPYC)."]}}